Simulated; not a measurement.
{"formula": "ScGaTe2", "space_group": "R-3m", "property": "electric field gradients and quadrupole couplings", "method": {"name": "r²SCAN+rVV10", "program": "dft", "known_error": "In our tests on 74 crystals, 83 quadrupole couplings of various elements lay typically 10% from the measured ones, and within 25% four times in five, though small ones can be far off."}, "notes": ["The gradients are for atoms at rest. Vzz is the tensor's principal value of largest size. A coupling is the size of eQVzz/h, for the isotope's tabulated quadrupole moment Q (Stone, IAEA, INDC(NDS)-0833, 2021).", "Spin–orbit coupling is left out, which can move the gradients at and beside Te. In our tests it moved some heavy elements' by next to nothing, and Bi's in Bi₂Se₃ by over half."], "caution": "Some of these results are doubtful; see the notes after them.", "structure": {"cell": {"a": 4.164, "c": 22.072}, "sites": [["Sc", "3a", 0, 0, 0], ["Ga", "3b", 0, 0, 0.5], ["Te", "6c", 0, 0, 0.2564]], "relaxed_in": "r²SCAN+rVV10", "starting_structure": "a calculated one from the Alexandria database"}, "values": {"sites": {"Sc": {"Vzz_1e21_V_per_m2": -0.63, "asymmetry": 0.0, "isotope": "45Sc", "quadrupole_coupling_size_MHz": 3.36, "highest_NQR_line_MHz": 0.72}, "Ga": {"Vzz_1e21_V_per_m2": 0.38, "asymmetry": 0.0, "Vzz_axis": "along c", "isotope": "69Ga", "quadrupole_coupling_size_MHz": 1.57, "highest_NQR_line_MHz": 0.785}, "Te": {"Vzz_1e21_V_per_m2": 4.65, "asymmetry": 0.0}}}, "ground_state": {"method": "r²SCAN+rVV10", "program": "dft", "energy_above_hull_meV_per_atom": 87, "magnetic_order": "none"}, "notes_on_the_results": {"notes": ["By Löwdin's projections, Ga's p orbital along the axis of Vzz holds 0.44 electrons, and the two across it 0.42 each on average. These counts move charge from anions to cations, so they compare only between sites with like neighbours, and to about 0.03 electron. In our tests an imbalance of under 0.2 electron followed the gradient poorly.", "At Sc and Te, a coarser mesh of k-points may change the gradient by up to a quarter, or by 0.04 × 10²¹ V/m² where it is small."]}, "run_times": {"this_property": ["r²SCAN+rVV10 single point with electric field gradients, 2 runs (4 atoms): 10 s (4,000 k-points) and 18 s (10,584 k-points) on 16 vCPUs (AMD EPYC).", "r²SCAN+rVV10 single point (4 atoms, 2,048 k-points): 21 s on 4 vCPUs (AMD EPYC).", "Together these used 8.9 vCPU-minutes."]}}